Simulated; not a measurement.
{"defect": "interstitial O", "place": "1.2 Å into the Ge from interface 1, Ge(001) under GeO₂", "stack": "GeO₂ on Ge(001)", "series": ["interstitial O in a stack of GeO₂ on Ge(001), by its depth at interface 1, Ge(001) under GeO₂"], "model": "The clean cell has 193 atoms and is 11.4 × 11.4 Å in the plane. It repeats 18 Å of Ge and 11 Å of amorphous GeO₂, with no vacuum. In the plane the Ge has r²SCAN's lattice constant (a = 5.677 Å). The film is one small, fully bonded network of about 3.6 g/cm³, which stands in for the glass. The channel's atoms with one, two and three bonds to O number 4, 4 and 0 at interface 1, and 1, 4 and 3 at interface 2. The cell is one of 48 networks that were annealed by switching bonds under a model of springs, with six H atoms on chosen sorts of site. The learned potential PET-MAD relaxed the lowest, and r²SCAN chose among eight for a low energy, a clean gap, a small field in the channel and a usual density. The cell was aged until 47 anneals and pushes with PET-MAD proposed nothing that r²SCAN put 0.01 eV lower. r²SCAN then relaxed its atoms and its period. A real interface has many local structures, and this is only one.", "method": "Plane-wave PAW DFT in our DFT code, with waves that fade out about a cutoff of 510 eV and end at 561, the one k-point (¼, ¼, ¼) and 0.01 eV of Gaussian smearing. The meta-GGA r²SCAN and the screened hybrid HSE06 each relaxed all the atoms, at a fixed lattice. The learned potential PET-MAD, which knows no charge, relaxed 74 starts near this site and proposed 29 forms. Rough neutral single points, and then the relaxed states' orbitals, suggested which charges could be stable with the Fermi level between about -1.6 and 1.6 eV on HSE06's scale below. No charge past ±4 was tried, nor past ±2 in a cell that differs from the clean one only by an O atom or an added H. r²SCAN relaxed the likeliest forms, and some that were built by rule, with the charge +1, 0, −1 or −2. In each charge that it held, it also relaxed any new form among the lowest two that another learned potential found from those forms and 32 or more distortions. That search had two rounds, whose starts and forms are counted together, repeats included. The second had more and other distortions, and handed up to twice as many forms to r²SCAN. In the end each charge's Gaussian was moved across the layers from the defect's centre, by its fitted dipole over that charge and by 4 Å at most. The dipole was fitted again there, and that correction is the one used unless it gave a lower energy. The forms were then ranked again. HSE06 relaxed the lowest of them and further starts, with the charge +1, 0, −1 or −2. Each charge's lowest state was then solved again, in every functional, with a free spin and a search for lower electronic states. A charge counts only if it stays at the defect. Its periodic images are removed by this study's own solution of Komsa and Pasquarello's model, with a Gaussian charge and a fitted dipole between layers of calculated permittivity, lined up at the far atoms. As a check, HSE06 relaxed each state again in a cell of twice the area, without that search. A layer's band edges are calculated apart, in the same functional on a k-mesh, and lined up by the potential at its inner atoms. They are the bulk material's, and lack a thin layer's confinement, though a monolayer's are those of the lone sheet. A crystal's have r²SCAN's shift from spin–orbit coupling, which nothing else has, and a glass's lie in the tails of its bands. No energy has vibrations or temperature.", "known_errors": "Against 10 measured levels of dangling bonds at Si and SiC under SiO₂, HSE06 was 0.58 eV off on average (28% of the gap). That failed our check, as it did no better between like cases than predicting no change. On Si its +1/0 levels were on average 0.31 eV too low (28%), and its 0/−1 levels 0.13 eV too high (12%). On SiC those of a C adatom over a second-layer C, which may not be the measured centre, were 2.01 eV too high (62%). Against 46 measured levels of main-group defects in bulk crystals, placed in the middle of such stacks' channels, HSE06 gave a value for 43, and was 0.13 eV off on average (7% of the gap). That missed our marks, but beat predicting no change between like cases. Against 24 measured levels of transition metals placed likewise, HSE06 was 0.18 eV off on average (13% of the gap). That passed our check. Against 9 measured levels in insulators, which are less surely assigned, HSE06 gave a value for 7, and was 0.54 eV off on average (8% of the insulator's calculated gap), mostly too low. That missed our marks, but beat predicting no change between like cases. Against 36 measured valence offsets at insulators, HSE06 was 0.73 eV off on average (36% of their size), mostly too low. That missed our marks, but beat predicting no change between like cases. HSE06's isotropic hyperfine couplings were a median of 22% from 9 measured ones. That missed our marks, but beat predicting no change between like cases. This stack's HSE06 barrier for holes from Ge into amorphous GeO₂, as a mean over its interfaces, is 0.64 eV (16%) under the median of 3 laboratories' measurements, which span 0.9 eV. A 4×4 k-mesh moved r²SCAN's formation energies of seven defects by up to 0.03 eV (about 1%) in a stack on Si that is 12 Å wide, and a Si vacancy's by 0.18 eV (about 5%) in one of 11 Å. The search for forms had one round unless the method says two, and it can miss a lower one, above all in a glass. After one round, a harder search put some charge over 0.1 eV lower in r²SCAN in 18 of 70 random defects, by 0.55 eV on average (19% of those formation energies) and up to 1.3. After two, a third round did so in 8 of 50 others, by 0.47 eV on average (23% of those formation energies) and up to 1.0. A state with fewer than two unpaired electrons had our DFT code's light search for lower electronic states, and its standard one lowered none of 180 such states. In 139 defects, VASP's r²SCAN levels on the same structures differed by 0.02 eV on average (0.8% of the first layer's HSE06 gap).", "notes": ["In HSE06's charge −1 and −2 the defect's rebonding has left Ge89 short of a bond, about 5 Å away and 0.9 Å into the Ge from interface 1, Ge(001) under GeO₂. In charge −1 an unpaired electron is centred there. A carrier on such an atom counts as staying at the defect, but the place given doesn't follow it there.", "A cell of twice the area moves HSE06's energy of charge 0 by +0.19 eV, so the values aren't converged to better than that.", "In charge −1 it lies 0.0 Å into the Ge from interface 1, Ge(001) under GeO₂.", "In charge −2 it lies 0.1 Å into the Ge from interface 1, Ge(001) under GeO₂.", "At a level outside the gap of Ge, one of the two charges would in time give its carrier to those bands. It stays at the defect here, since this thin cell's gap is wider or its own atoms hold it."], "conventions": "Edges, levels and orbitals count from each functional's own valence edge of Ge, where that layer comes nearest to the defect. A formation energy has the Fermi level there, and exchanges atoms with O₂ molecules. Atoms keep their numbers in the clean stack. The near atoms' places count from the defect's centre, with z across the layers. Each is at its periodic image nearest that, so a bond may cross the cell's edge. An IAO charge is an atom's charge in our DFT code's intrinsic atomic orbitals. A distortion includes any shift of whole layers against each other, which so small a cell can exaggerate.", "band_edges_eV": {"HSE06": {"Ge": {"valence": 0.0, "conduction": 0.67}, "amorphous GeO₂": {"valence": -3.55, "conduction": 1.64}}, "HISS": {"Ge": {"valence": 0.0, "conduction": 0.93}, "amorphous GeO₂": {"valence": -4.05, "conduction": 2.23}}, "TASK": {"Ge": {"valence": 0.0, "conduction": 0.73}, "amorphous GeO₂": {"valence": -3.13, "conduction": 2.1}}, "r²SCAN": {"Ge": {"valence": 0.0, "conduction": 0.26}, "amorphous GeO₂": {"valence": -2.88, "conduction": 1.06}}, "G₀W₀ from HSE06, in the bulk crystal, on HSE06's scale, with no like correction to the defect's levels": {"known_error": "G₀W₀'s edges aren't shown to be better than the hybrids'.", "Ge": {"valence": -0.51, "conduction": 0.27}}}, "lowest held charges as the Fermi level rises through the gap of Ge": {"HSE06": ["0"], "HISS": ["0"], "TASK": ["0"], "r²SCAN": ["0"]}, "charge_transition_levels": [{"charges": "0/−1", "eV": {"HISS": 2.15, "TASK": 1.88, "r²SCAN": 1.27}, "against Ge": {"over the conduction edge": ["HSE06", "HISS", "TASK", "r²SCAN"]}, "in_HSE06": {"both_charges_can_be_the_lowest": false, "mass_weighted_distortion_angstrom_root_u": 20.9, "that without the shift of the whole Ge against the rest": 19.0, "note": "The two charges differ in their bonds, so the distortion and any relaxation energy include that rebonding, which may have a barrier.", "from the edges of Ge, eV": {"over_valence": 1.69, "under_conduction": -1.02}, "from the edges of amorphous GeO₂, eV": {"over_valence": 5.24}, "at the fixed atoms of charge −1": {"vertical_level_eV": -0.1, "relaxation_energy_eV": 1.79}, "eV in a cell of twice the area": 1.53}}, {"charges": "0/−2", "against Ge": {"over the conduction edge": ["HSE06", "HISS", "TASK", "r²SCAN"]}, "in_HSE06": {"both_charges_can_be_the_lowest": true, "mass_weighted_distortion_angstrom_root_u": 20.1, "note": "The two charges differ in their bonds, so the distortion and any relaxation energy include that rebonding, which may have a barrier.", "from the edges of Ge, eV": {"under_conduction": -0.42}, "from the edges of amorphous GeO₂, eV": {"over_valence": 4.63}}}, {"charges": "−1/−2", "against Ge": {"in the gap": ["HSE06", "HISS", "TASK", "r²SCAN"]}, "in_HSE06": {"both_charges_can_be_the_lowest": false, "mass_weighted_distortion_angstrom_root_u": 5.7, "that without the shift of the whole Ge against the rest": 4.9, "from the edges of Ge, eV": {"under_conduction": 0.19}, "from the edges of amorphous GeO₂, eV": {"over_valence": 4.02, "under_conduction": 1.16}}}], "charge_states": [{"charge": "0", "formation_energy_eV": {"HSE06": -2.11, "HISS": -2.28, "r²SCAN": -2.33}, "in_HSE06": {"net_spin_moment_mu_B": 0, "atoms": [{"atom": "O194", "bonds_angstrom": {"Ge95": 1.742, "Ge85": 1.784}, "bond_angles_degrees": [125.5]}, {"atom": "Ge85", "bonds_angstrom": {"O194": 1.784, "Ge94": 2.418, "Ge80": 2.424, "Ge77": 2.476}, "bond_angles_degrees": [94.6, 100.8, 107.6, 113.8, 114.2, 123.2], "iao_charge": 0.41, "iao_charge_in_the_clean_stack": -0.12}, {"atom": "Ge95", "bonds_angstrom": {"O194": 1.742, "O181": 1.752, "O170": 1.76, "Ge84": 2.405}, "bond_angles_degrees": [105.0, 105.1, 108.9, 110.5, 113.3, 113.7], "iao_charge": 1.28, "iao_charge_in_the_clean_stack": 0.94}], "new_bonds_angstrom": {"Ge85–O194": 1.78, "Ge95–O194": 1.74}, "broken_bonds_angstrom": {"Ge85–Ge95": 3.13}, "largest_move_of_a_host_atom_angstrom": {"within 5 Å": 0.96, "beyond": 0.34}, "included_correction_for_periodic_images_eV": 0.0, "near_atoms_angstrom": {"O194": [0.0, 0.0, 0.0], "Ge95": [-1.61, 0.29, 0.59], "Ge85": [0.47, -1.28, -1.15], "O181": [1.13, 2.1], "O170": [-2.32, -1.31, 0.78], "Ge80": [1.79, 0.19, -2.55], "Ge94": [2.01, -2.56, 0.21], "O164": [-0.12, -1.2, 3.13], "Ge84": [-2.82, 1.7, -0.94], "O165": [3.21, -1.39, 0.74], "Ge88": [3.18, 1.54, -1.05], "Ge77": [-1.16, -2.66, -2.39], "O182": [1.35, -3.13, 1.76], "O150": [1.36, 3.33, 1.56], "Ge79": [2.95, -2.4], "Ge121": [-0.81, 2.01, 3.5], "Ge96": [2.16, 3.51, -0.02]}}, "change of HSE06's formation energy in a cell of twice the area, eV": 0.19, "higher_forms_without_the_electronic_search": {"r²SCAN": [{"eV_higher": 0.28, "net_spin_moment_mu_B": 0, "new_bonds_angstrom": {"Ge84–O194": 1.78, "Ge95–O194": 1.77}, "broken_bonds_angstrom": {"Ge84–Ge95": 3.22}}, {"eV_higher": 0.49, "net_spin_moment_mu_B": 0, "new_bonds_angstrom": {"Ge87–O194": 1.78, "Ge96–O194": 1.76}, "broken_bonds_angstrom": {"Ge87–Ge96": 3.17}}, {"eV_higher": 0.6, "net_spin_moment_mu_B": 0, "new_bonds_angstrom": {"Ge79–O194": 1.79, "Ge84–O194": 1.79}, "broken_bonds_angstrom": {"Ge79–Ge84": 3.31}}, {"eV_higher": 0.94, "net_spin_moment_mu_B": 0, "new_bonds_angstrom": {"Ge89–O150": 2.01, "Ge96–O194": 1.75, "Ge119–O181": 2.11, "Ge121–O194": 1.86}, "broken_bonds_angstrom": {"Ge89–Ge96": 3.44}}, {"eV_higher": 1.06, "net_spin_moment_mu_B": 0, "new_bonds_angstrom": {"Ge84–O194": 1.91, "Ge85–O194": 1.92, "Ge95–O194": 2.16, "Ge119–O181": 2.01, "Ge121–O186": 2.04, "Ge125–O167": 1.93}, "broken_bonds_angstrom": {"Ge84–Ge95": 2.92, "Ge85–Ge95": 3.51}}]}}, {"charge": "−1", "formation_energy_eV": {"HSE06": -0.43, "HISS": -0.13, "r²SCAN": -1.05}, "in_HSE06": {"net_spin_moment_mu_B": 1, "atoms": [{"atom": "O194", "bonds_angstrom": {"Ge96": 1.768, "Ge121": 1.897}, "bond_angles_degrees": [136.7], "iao_charge": -0.86}, {"atom": "Ge89", "bonds_angstrom": {"O192": 1.777, "Ge86": 2.423, "Ge83": 2.472}, "bond_angles_degrees": [104.8, 110.2, 120.7], "iao_charge": 0.54}, {"atom": "Ge96", "bonds_angstrom": {"O194": 1.768, "O150": 1.795, "Ge87": 2.417, "Ge88": 2.457}, "bond_angles_degrees": [102.3, 105.2, 108.3, 112.8, 113.3, 114.0], "iao_charge": 0.87, "iao_charge_in_the_clean_stack": 0.45}], "new_bonds_angstrom": {"Ge96–O194": 1.77, "Ge119–O181": 2.13, "Ge121–O194": 1.9, "Ge125–O167": 2.08}, "broken_bonds_angstrom": {"Ge89–Ge96": 3.63}, "largest_move_of_a_host_atom_angstrom": {"within 5 Å": 1.14, "beyond": 0.66}, "hirshfeld_spins": {"Ge89": 0.38, "Ge83": 0.1, "Ge86": 0.07}, "hyperfine_couplings_MHz": [{"atom": "Ge89", "isotope": "Ge-73", "isotropic": -251.6, "principal_values": [-290.0, -232.8, -231.8]}, {"atom": "O150", "isotope": "O-17", "isotropic": -69.1, "principal_values": [-83.8, -61.8, -61.7]}, {"atom": "Ge83", "isotope": "Ge-73", "isotropic": -48.9, "principal_values": [-57.3, -45.7, -43.7]}, {"atom": "Ge74", "isotope": "Ge-73", "isotropic": -35.8, "principal_values": [-40.6, -33.9, -32.8]}], "included_correction_for_periodic_images_eV": 0.09, "near_atoms_angstrom": {"Ge85": [0.15, -0.9], "Ge95": [0.06, 0.52], "O194": [0.19, 1.97, 1.15], "O181": [-1.44, 0.55, 2.26], "Ge80": [1.58, 0.14, -2.4], "O170": [-2.47, -1.39, 0.69], "Ge94": [1.84, -2.54], "Ge96": [1.37, 2.91, 0.22], "O164": [0.14, -1.26, 3.01], "O165": [2.94, -1.27, 0.73], "Ge84": [-2.75, 1.62, -0.86], "Ge88": [3.02, 1.54, -0.98], "Ge121": [1.96, 2.92], "Ge77": [-1.25, -2.67, -2.35], "Ge79": [-1.32, 2.94, -2.42], "O182": [1.47, -3.3, 1.8], "Ge87": [0.17, 4.44], "O150": [2.12, 3.94, 1.49], "Ge86": [3.0, -4.14, -1.15], "Ge89": [3.92, 5.5, 0.3], "O192": [4.13, -5.06, 1.87], "Ge83": [-5.53, 4.37, -0.81]}}, "change of HSE06's formation energy in a cell of twice the area, eV": 0.03}, {"charge": "−2", "in_HSE06": {"net_spin_moment_mu_B": 0, "atoms": [{"atom": "O194", "bonds_angstrom": {"Ge96": 1.791, "Ge121": 1.88}, "bond_angles_degrees": [131.0], "iao_charge": -0.85}, {"atom": "Ge89", "bonds_angstrom": {"O192": 1.824, "Ge86": 2.459, "Ge83": 2.511}, "bond_angles_degrees": [98.1, 99.7, 112.8], "iao_charge": 0.35}, {"atom": "Ge96", "bonds_angstrom": {"O150": 1.79, "O194": 1.791, "Ge87": 2.421, "Ge88": 2.471}, "bond_angles_degrees": [97.1, 104.3, 109.6, 111.6, 112.1, 120.8], "iao_charge": 0.84, "iao_charge_in_the_clean_stack": 0.45}], "new_bonds_angstrom": {"Ge96–O194": 1.79, "Ge119–O181": 2.14, "Ge121–O194": 1.88, "Ge125–O167": 1.98}, "broken_bonds_angstrom": {"Ge89–Ge96": 3.29}, "largest_move_of_a_host_atom_angstrom": {"within 5 Å": 1.2, "beyond": 0.72}, "included_correction_for_periodic_images_eV": 0.22, "near_atoms_angstrom": {"Ge85": [0.19, -1.2, -0.91], "Ge95": [0.06, 0.52], "O194": [0.17, 1.89, 1.1], "O181": [-1.46, 0.53, 2.28], "Ge80": [1.63, 0.19, -2.37], "O170": [-2.47, -1.38, 0.7], "Ge94": [1.9, -2.54, 0.2], "Ge96": [1.36, 2.93, 0.27], "O165": [2.95, -1.23, 0.73], "Ge84": [-2.73, 1.63, -0.86], "O164": [0.12, -1.26, 3.04], "Ge121": [1.93, 2.87], "Ge88": [3.07, 1.61, -0.94], "Ge77": [-1.22, -2.64, -2.36], "O182": [-3.28, 1.75], "Ge79": [-1.29, 2.97, -2.42], "Ge87": [0.21, 4.46], "O150": [1.81, 3.93, 1.68], "Ge86": [3.13, -4.16, -1.1], "Ge89": [3.68, 5.26, 0.32], "O192": [3.95, -5.18, 1.88], "Ge83": [-5.54, 4.53, -0.77]}}, "change of HSE06's formation energy in a cell of twice the area, eV": 0.12, "higher_forms_without_the_electronic_search": {"HSE06": [{"eV_higher": 0.19, "net_spin_moment_mu_B": 0, "new_bonds_angstrom": {"Ge89–O150": 1.73, "Ge96–Ge122": 2.41, "Ge96–O194": 1.96, "Ge121–O194": 1.77, "Ge125–O167": 1.82}, "broken_bonds_angstrom": {"Ge89–Ge96": 3.59, "Ge121–O167": 3.04, "Ge122–O150": 2.83}}], "r²SCAN": [{"eV_higher": 0.29, "net_spin_moment_mu_B": 0, "new_bonds_angstrom": {"Ge89–O150": 1.74, "Ge96–Ge122": 2.41, "Ge96–O194": 1.97, "Ge121–O194": 1.78, "Ge125–O167": 1.84}, "broken_bonds_angstrom": {"Ge89–Ge96": 3.6, "Ge121–O167": 2.93, "Ge122–O150": 2.8}}, {"net_spin_moment_mu_B": 0, "new_bonds_angstrom": {"Ge95–O194": 1.96, "Ge119–O181": 2.14, "Ge121–O194": 1.78, "Ge125–O167": 1.81}, "broken_bonds_angstrom": {"Ge121–O167": 2.81}}]}}], "to_add_to_HSE06's_formation_energies_eV": {"with O from amorphous GeO₂ that is in equilibrium with the element Ge": 2.42}, "charges_tried_and_not_held": {"HSE06": {"+1": "a hole lay in the stack's own filled states, wholly or in part"}, "r²SCAN": {"+1": "a hole lay in the stack's own filled states, wholly or in part"}}, "agreement_of_the_functionals": {"formation_energies_of_one_sign": "2 of 3"}, "run_times": ["r²SCAN relaxation in our DFT code, 13 runs (193 to 194 atoms): 119 to 523 s each on 16 vCPUs (AMD EPYC, Intel Xeon).", "search of the defect's forms with the learned potential PET-MAD, 2 runs (194 atoms): 253 to 426 s each on 16 vCPUs (AMD EPYC, Intel Xeon).", "r²SCAN single point with a search for lower states in our DFT code, 3 runs (193 to 194 atoms): 159 to 187 s each on 16 vCPUs (AMD EPYC).", "r²SCAN rough single points on the proposed forms in our DFT code, 8 runs (194 atoms): 99 to 286 s each on 16 vCPUs (AMD EPYC, Intel Xeon).", "relaxations with a learned potential, and not DFT, 4 runs (194 atoms): 5 to 10 s each on one shared H100.", "r²SCAN relaxation in our DFT code, 7 runs (193 to 194 atoms): 11 to 25 s each on one H100.", "r²SCAN single point with a search for lower states in our DFT code (194 atoms): 15 s on one H100.", "HSE06 relaxation in our DFT code, 2 runs (193 to 194 atoms): 261 to 317 s each on 32 vCPUs (AMD EPYC).", "HSE06 single point with a search for lower states in our DFT code (193 atoms): 48 s on one H200.", "HSE06 relaxation in our DFT code, 7 runs (194 to 387 atoms): 21 to 120 s each on one H100.", "HSE06 single point with a search for lower states in our DFT code, 4 runs (194 atoms): 43 to 53 s each on one H100.", "HISS single point with a search for lower states in our DFT code, 3 runs (194 atoms): 58 to 88 s each on one H100.", "HISS single point with a search for lower states in our DFT code (193 atoms): 60 s on one H200.", "TASK single point with a search for lower states in our DFT code, 3 runs (194 atoms): 13 to 16 s each on one H100.", "TASK single point with a search for lower states in our DFT code (193 atoms): 150 s on 16 vCPUs (AMD EPYC).", "HSE06 relaxation in our DFT code (386 atoms): 55 s on one H200."]}